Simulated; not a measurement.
{"material": "amorphous SiO₂/largely crystalline HfO₂ with an oxide layer of U, at 10.9×10¹⁴ cations/cm²", "family": "thinner and thicker dipole layers between amorphous silica and largely crystalline hafnia", "design": {"dopant": "U", "codopant": null, "share": 50, "cations": 12}, "added_cations_1e14_per_cm2": {"U": 10.88}, "method": "Learned potentials made this structure. NEP89 quenched the two films, and PET-MAD relaxed them, and then, with every mass set to 25 u, melted the middle of the stack at 5000 K, held it at 3200 K for 4.5 ps, cooled it to 1400 K in 9 ps and then to 100 K, and relaxed it. r²SCAN at 500 eV (PAW, Γ point, dipole correction) then relaxed it for up to 12 steps, towards 0.12 eV/Å. Atoms tagged 0 stayed where the potentials put them, and those tagged 2 moved as one body. The undoped stacks' and crystalline oxides' values were calculated beforehand in the DFT code, with the same PAW files. A threshold shift is the vacuum step of a blank, which is the same stack with a layer of HfO₂, less this stack's. The blank's layer has as many cations as this one. What HSE06 adds to the blank is taken from a blank with eight. No cell was tested for whether bonds still join the silica to the hafnia.", "check_against_measurements": "At this dose the method failed its check. With La, Al and Y, mean shifts from the blank were 0.37 V off, where predicting no shift gives 0.29, though the three came out in the measured order. From the stack with no layer, which wasn't the check's zero, they were 0.20 V off. The measured values were interpolated or scaled from other doses, and the other elements and quantities are unchecked at this one. No measured shift was compared for U.", "limits": "There is no silicon channel, gate metal or fixed charge, and the layer was put at the interface by hand. The potentials have no explicit long-range electrostatics. PET-MAD's energies favour large dipoles more than r²SCAN's do, so it probably exaggerates differences between layers. The slab's free faces can set its gap. The melt's height is fixed by an assumed volume for each oxide, which the added thickness mostly repeats.", "note": "This is one small glass. Its step scatters from glass to glass by 0.6 to 1.2 V, depending on the layer, so only the mean of many is a prediction. A state's shares are as the DFT code divides it among the atoms, and another division would give other shares.", "zero_of_the_shifts": "The blank only adds HfO₂ to HfO₂, which should shift nothing, yet its vacuum step lies 0.41 ± 0.05 V from that of the stack with no layer, for an unknown cause. So the zero of these shifts is unsure by about that much, and those from the blank were mostly more negative than the measured ones. This layer's mean shift is negative from the blank and positive from the stack with no layer, so the calculation doesn't show which way it moves a threshold.", "threshold_shift_of_all_cells_V": {"mean": -0.301, "standard_error": 0.068, "cells": 117, "mean_from_the_stack_with_no_layer": 0.096}, "r2SCAN": {"vacuum_step_hafnia_less_silica_eV": -0.36, "slab_gap_eV": 0.647, "highest_filled_state_shares": {"O": 0.95, "Si": 0.0, "Hf": 0.05, "U": 0.0}, "lowest_empty_state_shares": {"O": 0.1, "Si": 0.0, "Hf": 0.0, "U": 0.9}, "threshold_shift_V": -1.622, "largest_force_left_eV_per_angstrom": 0.348, "dopants": {"U": {"effective_coordination_number": 4.22, "oxygen_bond_angstrom": 1.993, "share_of_its_oxygens_on_Si": 0.35, "share_of_its_oxygens_on_Hf": 0.2}}, "Si_O_Si_bridges": 39, "oxygens_on_one_Si": 18, "O_O_bonds": 0}, "structure_from_the_learned_potentials": {"cell_angstrom": [10.5, 10.5, 33.0], "elements": "O O O O Si O Si O O O O O Si O O Si Si Si O Si Si O O O Si O Si O O Si O O O Si O O O O O Si Si O O Si O O O O O Si Si O O O O O O Si Si O Si O O O Si Si O O Si O O Si O O Hf Hf O O O O O O O O O Hf Hf O Hf O Hf Hf Hf Hf O O Hf O Hf O O O O O O O O Hf Hf O Hf Hf Hf O O O Hf O O O O O O Hf O Hf O O O O O O Hf Hf O O O Hf O O O O Hf Hf O O U O O O O O O O O O U U O O U O O U O O O O O O O O O U O O U O O O O O U U U O U U O O O O", "tags": "101100001101111010111001000011101101111100010001011101000000111001010010112112121122211212111222212212111212222211222221211211111212212111122212111111111111111111111111111111111111111111111111", "positions_angstrom": [[3.33, 7.985, 10.454], [8.443, 6.073, 8.009], [2.177, 5.653, 16.236], [2.865, 9.332, 12.551], [9.724, 2.888, 8.49], [2.887, 0.908, 8.194], [4.263, 3.494, 7.162], [10.034, 6.24, 5.999], [0.985, 9.19, 10.242], [7.88, 3.854, 14.767], [4.219, 4.968, 6.495], [10.1, 6.456, 10.383], [3.397, 1.843, 9.459], [6.392, 7.67, 11.645], [6.842, 6.374, 15.201], [7.697, 0.242, 6.02], [6.575, 8.895, 12.702], [8.454, 5.959, 6.375], [0.638, 2.381, 13.043], [4.043, 1.723, 14.468], [6.383, 6.122, 11.19], [3.634, 6.554, 8.357], [2.22, 6.694, 6.193], [2.295, 2.275, 10.547], [1.938, 1.7, 7.108], [7.77, 4.581, 5.785], [6.352, 8.117, 6.279], [4.83, 7.526, 6.135], [7.665, 5.615, 10.34], [5.969, 0.591, 10.791], [3.828, 4.21, 12.618], [3.028, 2.708, 6.406], [8.914, 8.818, 9.22], [9.038, 5.638, 9.453], [8.655, 2.882, 7.302], [9.228, 2.01, 9.765], [6.83, 5.393, 17.574], [2.821, 2.834, 14.818], [5.627, 8.719, 14.043], [8.449, 2.064, 11.188], [7.491, 9.409, 8.663], [9.236, 10.458, 5.576], [0.541, 7.594, 8.094], [2.101, 8.6, 11.335], [6.641, 9.567, 5.547], [3.904, 3.24, 8.754], [10.012, 4.357, 9.125], [6.654, 9.962, 9.876], [6.643, 8.289, 7.862], [3.571, 6.477, 9.937], [8.607, 9.186, 17.38], [2.261, 5.591, 10.377], [7.672, 0.173, 7.654], [9.516, 8.956, 16.009], [0.144, 10.117, 7.861], [0.609, 8.67, 5.692], [5.844, 3.1, 6.991], [0.024, 8.908, 8.942], [0.727, 7.261, 6.493], [7.322, 1.73, 5.468], [0.935, 6.041, 11.232], [4.706, 4.789, 15.995], [4.98, 5.856, 10.444], [1.306, 0.767, 5.936], [0.179, 10.134, 6.231], [7.48, 6.568, 16.684], [0.671, 2.4, 7.909], [8.698, 3.521, 11.991], [3.73, 6.478, 6.76], [7.495, 7.1, 5.733], [4.556, 0.996, 10.178], [7.357, 3.101, 6.374], [9.919, 10.174, 21.321], [5.041, 2.002, 23.794], [7.28, 7.157, 27.104], [2.652, 4.845, 20.947], [8.416, 5.88, 20.056], [8.428, 1.907, 27.532], [4.313, 0.177, 21.998], [8.754, 3.658, 25.719], [5.48, 6.866, 19.174], [7.539, 0.085, 22.855], [3.177, 5.404, 27.53], [0.78, 3.654, 25.526], [0.741, 8.906, 27.485], [9.456, 0.05, 23.125], [10.138, 7.012, 19.664], [8.429, 8.905, 27.532], [5.693, 3.847, 23.144], [6.028, 3.659, 25.52], [5.716, 0.136, 23.414], [3.212, 1.739, 21.308], [3.367, 8.891, 21.41], [7.28, 3.657, 27.106], [3.183, 8.911, 27.529], [5.987, 8.908, 27.474], [4.619, 8.909, 25.999], [9.898, 6.59, 14.151], [9.871, 8.908, 26.01], [3.182, 1.908, 27.528], [6.723, 3.517, 19.919], [3.499, 3.657, 25.711], [5.177, 8.147, 21.66], [5.605, 10.437, 17.545], [2.267, 8.156, 22.847], [3.504, 7.158, 25.719], [8.92, 0.954, 12.218], [4.619, 1.909, 25.999], [7.283, 0.156, 27.106], [0.738, 1.909, 27.487], [9.871, 1.908, 26.011], [2.033, 3.656, 27.109], [8.467, 5.487, 22.157], [0.245, 4.392, 15.086], [8.752, 7.16, 25.714], [5.982, 5.408, 27.476], [2.033, 7.157, 27.11], [6.03, 7.156, 25.518], [0.782, 7.16, 25.525], [4.826, 5.474, 23.888], [3.502, 0.16, 25.712], [2.063, 0.107, 20.918], [7.76, 7.068, 23.1], [2.037, 0.157, 27.111], [9.961, 5.385, 23.839], [0.532, 10.137, 19.729], [9.087, 6.26, 16.822], [1.986, 0.119, 18.038], [4.238, 3.696, 21.498], [0.735, 5.412, 27.478], [6.24, 5.532, 21.717], [8.425, 5.41, 27.529], [4.616, 5.407, 26.001], [0.51, 3.552, 23.283], [5.987, 1.91, 27.473], [9.978, 3.82, 21.497], [1.907, 3.091, 20.183], [5.838, 7.148, 23.215], [4.972, 8.891, 23.997], [8.755, 0.157, 25.72], [0.781, 0.156, 25.53], [6.03, 0.156, 25.52], [0.694, 7.142, 23.34], [9.867, 5.41, 26.005], [0.916, 7.375, 17.482], [1.301, 8.239, 19.866], [0.228, 7.005, 15.761], [7.368, 8.112, 17.236], [1.32, 7.362, 12.058], [7.577, 0.572, 14.764], [6.442, 2.558, 17.228], [3.708, 2.425, 17.225], [7.607, 3.87, 23.026], [9.942, 1.888, 23.841], [0.323, 9.908, 13.612], [0.693, 4.817, 12.267], [2.765, 3.952, 16.78], [10.462, 3.402, 19.371], [1.874, 8.257, 14.946], [10.246, 1.464, 19.292], [5.569, 4.878, 14.338], [4.101, 1.336, 19.514], [8.943, 3.478, 18.095], [8.009, 2.191, 16.499], [0.86, 5.402, 19.532], [3.736, 8.096, 16.899], [10.046, 8.81, 23.897], [3.532, 5.098, 18.695], [8.105, 8.898, 13.131], [3.217, 6.755, 20.573], [1.739, 5.289, 22.625], [10.113, 6.952, 21.638], [9.46, 8.81, 18.744], [6.195, 5.186, 19.562], [6.439, 5.203, 12.566], [5.386, 2.655, 14.501], [9.203, 10.435, 14.11], [3.878, 0.291, 15.262], [5.947, 10.308, 12.198], [3.79, 8.98, 19.345], [3.628, 1.486, 12.912], [1.031, 3.281, 17.556], [3.685, 8.569, 14.431], [3.26, 7.202, 18.574], [2.328, 3.092, 12.529], [2.05, 2.494, 22.768], [9.597, 4.072, 13.697], [3.876, 0.213, 17.848], [8.292, 0.261, 17.432], [4.115, 6.64, 14.039], [6.863, 1.944, 10.871], [9.607, 1.914, 15.5]]}, "structure_after_r2SCAN": {"cell_angstrom": [10.5, 10.5, 33.0], "elements": "O O O O Si O Si O O O O O Si O O Si Si Si O Si Si O O O Si O Si O O Si O O O Si O O O O O Si Si O O Si O O O O O Si Si O O O O O O Si Si O Si O O O Si Si O O Si O O Si O O Hf Hf O O O O O O O O O Hf Hf O Hf O Hf Hf Hf Hf O O Hf O Hf O O O O O O O O Hf Hf O Hf Hf Hf O O O Hf O O O O O O Hf O Hf O O O O O O Hf Hf O O O Hf O O O O Hf Hf O O U O O O O O O O O O U U O O U O O U O O O O O O O O O U O O U O O O O O U U U O U U O O O O", "tags": "101100001101111010111001000011101101111100010001011101000000111001010010112112121122211212111222212212111212222211222221211211111212212111122212111111111111111111111111111111111111111111111111", "positions_angstrom": [[3.255, 7.884, 10.516], [8.443, 6.073, 8.009], [1.816, 5.629, 16.431], [2.725, 9.253, 12.61], [9.724, 2.888, 8.49], [2.887, 0.908, 8.194], [4.263, 3.494, 7.162], [10.034, 6.24, 5.999], [0.946, 9.152, 10.27], [7.595, 3.914, 14.676], [4.219, 4.968, 6.495], [9.997, 6.396, 10.445], [3.395, 1.84, 9.442], [6.199, 7.601, 11.507], [6.484, 6.245, 15.185], [7.697, 0.242, 6.02], [6.371, 8.772, 12.623], [8.454, 5.959, 6.375], [0.492, 2.262, 13.008], [3.906, 1.551, 14.432], [6.262, 6.037, 11.12], [3.634, 6.554, 8.357], [2.22, 6.694, 6.193], [2.27, 2.27, 10.521], [1.938, 1.7, 7.108], [7.77, 4.581, 5.785], [6.352, 8.117, 6.279], [4.83, 7.526, 6.135], [7.561, 5.534, 10.288], [5.918, 0.545, 10.783], [3.769, 4.13, 12.668], [3.028, 2.708, 6.406], [8.912, 8.818, 9.214], [8.978, 5.598, 9.46], [8.655, 2.882, 7.302], [9.202, 2.013, 9.763], [6.393, 5.366, 17.591], [2.649, 2.65, 14.706], [5.382, 8.562, 13.932], [8.389, 1.986, 11.165], [7.491, 9.409, 8.663], [9.236, 10.458, 5.576], [0.541, 7.594, 8.094], [2.01, 8.506, 11.368], [6.641, 9.567, 5.547], [3.904, 3.24, 8.754], [10.012, 4.357, 9.125], [6.647, 9.943, 9.878], [6.643, 8.289, 7.862], [3.475, 6.398, 9.927], [8.088, 9.15, 17.262], [2.144, 5.527, 10.344], [7.672, 0.173, 7.654], [9.129, 8.859, 15.989], [0.144, 10.117, 7.861], [0.609, 8.67, 5.692], [5.844, 3.1, 6.991], [0.024, 8.908, 8.942], [0.727, 7.261, 6.493], [7.322, 1.73, 5.468], [0.839, 5.939, 11.261], [4.349, 4.607, 15.796], [4.853, 5.697, 10.418], [1.306, 0.767, 5.936], [0.179, 10.134, 6.231], [7.085, 6.494, 16.685], [0.671, 2.4, 7.909], [8.601, 3.408, 12.026], [3.73, 6.478, 6.76], [7.495, 7.1, 5.733], [4.517, 0.965, 10.16], [7.357, 3.101, 6.374], [9.034, 10.171, 21.305], [4.117, 1.865, 23.736], [6.387, 7.039, 27.121], [1.934, 4.56, 21.398], [7.647, 5.845, 20.076], [7.535, 1.789, 27.549], [3.503, -0.096, 21.965], [7.861, 3.54, 25.736], [4.896, 6.726, 19.257], [6.668, 0.011, 22.856], [2.285, 5.285, 27.547], [-0.112, 3.536, 25.544], [-0.152, 8.788, 27.502], [8.583, -0.04, 23.138], [9.345, 7.027, 19.775], [7.536, 8.787, 27.55], [4.966, 3.693, 23.245], [5.136, 3.541, 25.537], [4.859, 0.009, 23.449], [2.54, 1.593, 21.38], [2.328, 8.742, 21.39], [6.388, 3.539, 27.123], [2.291, 8.792, 27.546], [5.095, 8.79, 27.491], [3.727, 8.791, 26.016], [9.686, 6.355, 14.298], [8.979, 8.789, 26.027], [2.29, 1.789, 27.545], [6.411, 3.389, 19.886], [2.607, 3.539, 25.728], [3.95, 7.689, 21.702], [4.9, 10.345, 17.866], [1.366, 8.17, 22.969], [2.611, 7.04, 25.736], [8.806, 0.814, 12.147], [3.726, 1.791, 26.016], [6.39, 0.038, 27.123], [-0.154, 1.79, 27.504], [8.978, 1.79, 26.028], [1.14, 3.538, 27.126], [7.644, 5.412, 22.206], [0.207, 4.109, 15.099], [7.86, 7.042, 25.731], [5.09, 5.29, 27.493], [1.14, 7.039, 27.127], [5.137, 7.038, 25.535], [-0.111, 7.042, 25.542], [3.963, 5.304, 23.876], [2.61, 0.042, 25.729], [1.21, 0.149, 20.997], [6.842, 6.992, 23.054], [1.145, 0.039, 27.128], [9.057, 5.283, 23.872], [-0.272, 10.13, 19.78], [8.704, 6.28, 16.902], [1.258, 0.067, 18.086], [3.621, 3.514, 21.543], [-0.157, 5.293, 27.495], [5.501, 5.295, 21.697], [7.533, 5.292, 27.546], [3.724, 5.289, 26.018], [-0.377, 3.507, 23.341], [5.094, 1.792, 27.49], [9.282, 3.83, 21.48], [1.215, 3.125, 20.18], [4.917, 6.996, 23.247], [4.149, 8.754, 23.986], [7.863, 0.039, 25.737], [-0.111, 0.038, 25.547], [5.138, 0.038, 25.536], [-0.161, 7.074, 23.427], [8.974, 5.292, 26.022], [0.599, 7.538, 17.518], [0.442, 8.261, 20.183], [-0.066, 6.98, 15.869], [6.864, 8.074, 17.073], [1.232, 7.265, 12.081], [7.236, 0.314, 14.639], [5.973, 2.406, 17.26], [3.254, 2.186, 17.121], [6.872, 3.739, 23.099], [9.158, 1.783, 23.826], [0.074, 9.755, 13.649], [0.632, 4.704, 12.302], [2.356, 3.77, 16.713], [9.767, 3.435, 19.316], [1.648, 8.118, 14.957], [9.537, 1.556, 19.393], [5.305, 4.804, 14.22], [3.317, 1.286, 19.588], [8.482, 3.277, 17.66], [7.398, 2.122, 16.248], [-0.135, 5.358, 19.318], [3.495, 7.914, 16.868], [9.13, 8.722, 23.908], [3.409, 4.843, 18.362], [7.902, 8.71, 13.07], [2.27, 6.263, 20.244], [0.91, 5.316, 22.888], [9.268, 6.832, 21.722], [8.826, 8.785, 18.69], [5.645, 4.983, 19.543], [6.303, 5.19, 12.536], [5.292, 2.394, 14.605], [8.932, 10.288, 14.06], [3.638, 0.108, 15.179], [5.816, 10.229, 12.164], [2.911, 8.725, 19.29], [3.541, 1.421, 12.832], [0.7, 3.236, 17.59], [3.47, 8.449, 14.468], [2.857, 6.889, 18.433], [2.21, 2.99, 12.5], [1.318, 2.779, 22.63], [9.466, 3.797, 13.792], [3.148, 0.057, 17.964], [7.795, 0.228, 17.24], [3.841, 6.526, 14.007], [6.796, 1.904, 10.866], [9.1, 1.961, 15.118]]}, "run_times": ["melt and quench of 2 cells with the learned potential PET-MAD, 64 runs (192 atoms): 3,184 to 7,906 s each on 4 vCPUs (AMD EPYC, Intel Xeon).", "r²SCAN relaxation, 128 runs (192 atoms): 1,016 to 10,690 s each on 16 vCPUs (AMD EPYC, Intel Xeon).", "HSE06 single point, 4 runs (192 atoms): 844 to 1,442 s each on 16 vCPUs (AMD EPYC)."]}